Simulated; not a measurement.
{"material": "amorphous Hf₀.₆Sm₀.₄O₁.₈ on GaN", "family": "amorphous insulators on GaN and silicon carbide", "design": {"channel": "GaN", "host": "Hf", "guest": "Sm", "share": 0.4, "nitrogen": 0}, "what": "one periodic stack of amorphous Hf₀.₆Sm₀.₄O₁.₈ and GaN(0001), with two interfaces", "formula": "Ga120Hf21Sm14H18N120O72", "method": "Quenched from the melt with the learned potential PET-MAD, and partly relaxed in r²SCAN (our DFT code) with the channel's inner planes held. The barriers use this stack's line-up, HSE06 edges for the channel, and dielectric-dependent PBE0 edges for the vibrating glass. The channel is two mirrored halves, whose backs are capped with hydrogen and face each other across a gap.", "check_against_measurements": {"summary": "Barriers for holes were compared with 18 photoemission values from three groups, mostly of simple oxides on GaN. A change of insulator within one group's values was 0.63 eV off, against 1.03 eV for predicting no change, but among the metal oxides alone it was hardly better than predicting no change. Barriers for electrons failed the same check (1.6 eV off, no better than no change), and oxynitrides, the interface's own dipole and the other properties are unchecked.", "properties": {"barrier for holes": {"bar": "missed, with an error in a change of 0.63 eV, where 0.5 was allowed and predicting no change gives 1.03", "least_change_taken_as_resolved": "0.65 eV"}}, "failed": {"barrier for electrons": "an error in a change of 1.63 eV, against a bar of 0.50 and 1.60 for predicting no change"}}, "caveats": ["The learned potential treated Sm as Y. DFT has Sm with its 4f shell in the core, so the edges leave out any 4f levels.", "The hybrid's gaps of these glasses can miss those of real films by about 2 eV either way. Silica's is 9.9 eV against a measured 8.9 (Afanas'ev and Stesmans, 2000), and MgO's barriers on GaN are 2.3 eV for holes and 0.1 for electrons, against a measured 1.2 and 2.8 (Supardan and colleagues, 2019)."], "caution": "Some of these results are doubtful; see the notes after them.", "against_photoemission": "This very pair wasn't compared. In the check's HfO₂ on GaN, the barrier for holes is 0.31 eV above the median of 2 series of measurements (whose values span 1.3 eV). This design may miss by another amount.", "quench_ps": 14.1, "barriers_ev": {"electrons": 1.799, "holes": 1.013}, "r2scan_gap_at_one_k_point_ev": 2.427, "largest_force_left_ev_angstrom": 0.261, "structure_from_learned_potential": {"lattice_angstrom": [[9.567, 5.524, 0.0], [-9.567, 5.524, 0.0], [0.0, 0.0, 44.517]], "sites_fractional": [["Ga", 0.996, 0.5003, 0.6294], ["Ga", 0.162, 0.8295, 0.6314], ["Ga", 0.9973, 0.0016, 0.6299], ["Ga", 0.1599, 0.3326, 0.6287], ["Ga", 0.3263, 0.664, 0.6295], ["Ga", 0.3284, 0.1651, 0.6294], ["Ga", 0.4957, 0.5002, 0.6304], ["Ga", 0.6691, 0.8372, 0.6297], ["Ga", 0.4955, 0.0025, 0.6295], ["Ga", 0.6625, 0.3356, 0.6314], ["Ga", 0.8291, 0.6671, 0.6318], ["Ga", 0.8306, 0.1669, 0.6299], ["N", 0.1625, 0.6663, 0.6151], ["N", 0.3269, 0.9972, 0.616], ["N", 0.1635, 0.1659, 0.6151], ["N", 0.3307, 0.5007, 0.6156], ["N", 0.4973, 0.834, 0.6169], ["N", 0.4966, 0.3331, 0.616], ["N", 0.6626, 0.6671, 0.6163], ["N", 0.8326, 0.0025, 0.6149], ["N", 0.6634, 0.1693, 0.6164], ["N", 0.8281, 0.5001, 0.6164], ["N", 0.9964, 0.8324, 0.6169], ["N", 0.9945, 0.3337, 0.6151], ["Ga", 0.1661, 0.6668, 0.5717], ["Ga", 0.332, 0.9992, 0.572], ["Ga", 0.1663, 0.1663, 0.5717], ["Ga", 0.3335, 0.5003, 0.5718], ["Ga", 0.4999, 0.8334, 0.5723], ["Ga", 0.5, 0.3334, 0.5721], ["Ga", 0.6664, 0.6666, 0.5723], ["Ga", 0.8336, 0.0005, 0.5715], ["Ga", 0.6666, 0.1674, 0.5722], ["Ga", 0.8324, 0.5, 0.5723], ["Ga", 0.9996, 0.8329, 0.5726], ["Ga", 0.9992, 0.3334, 0.5716], ["N", 0.0, 0.5, 0.5575], ["N", 0.1667, 0.8333, 0.5575], ["N", 0.0, 0.0, 0.5575], ["N", 0.1667, 0.3333, 0.5575], ["N", 0.3333, 0.6667, 0.5575], ["N", 0.3333, 0.1667, 0.5575], ["N", 0.5, 0.5, 0.5575], ["N", 0.6667, 0.8333, 0.5575], ["N", 0.5, 0.0, 0.5575], ["N", 0.6667, 0.3333, 0.5575], ["N", 0.8333, 0.6667, 0.5575], ["N", 0.8333, 0.1667, 0.5575], ["Ga", 0.0, 0.5, 0.5136], ["Ga", 0.1667, 0.8333, 0.5136], ["Ga", 0.0, 0.0, 0.5136], ["Ga", 0.1667, 0.3333, 0.5136], ["Ga", 0.3333, 0.6667, 0.5136], ["Ga", 0.3333, 0.1667, 0.5136], ["Ga", 0.5, 0.5, 0.5136], ["Ga", 0.6667, 0.8333, 0.5136], ["Ga", 0.5, 0.0, 0.5136], ["Ga", 0.6667, 0.3333, 0.5136], ["Ga", 0.8333, 0.6667, 0.5136], ["Ga", 0.8333, 0.1667, 0.5136], ["N", 0.1667, 0.6667, 0.4992], ["N", 0.3333, 1.0, 0.4992], ["N", 0.1667, 0.1667, 0.4992], ["N", 0.3333, 0.5, 0.4992], ["N", 0.5, 0.8333, 0.4992], ["N", 0.5, 0.3333, 0.4992], ["N", 0.6667, 0.6667, 0.4992], ["N", 0.8333, 1.0, 0.4992], ["N", 0.6667, 0.1667, 0.4992], ["N", 0.8333, 0.5, 0.4992], ["N", 0.0, 0.8333, 0.4992], ["N", 1.0, 0.3333, 0.4992], ["Ga", 0.1667, 0.6667, 0.4552], ["Ga", 0.3333, 1.0, 0.4552], ["Ga", 0.1667, 0.1667, 0.4552], ["Ga", 0.3333, 0.5, 0.4552], ["Ga", 0.5, 0.8333, 0.4552], ["Ga", 0.5, 0.3333, 0.4552], ["Ga", 0.6667, 0.6667, 0.4552], ["Ga", 0.8333, 1.0, 0.4552], ["Ga", 0.6667, 0.1667, 0.4552], ["Ga", 0.8333, 0.5, 0.4552], ["Ga", 0.0, 0.8333, 0.4552], ["Ga", 1.0, 0.3333, 0.4552], ["N", 0.0, 0.5, 0.4409], ["N", 0.1667, 0.8333, 0.4409], ["N", 0.0, 0.0, 0.4409], ["N", 0.1667, 0.3333, 0.4409], ["N", 0.3333, 0.6667, 0.4409], ["N", 0.3333, 0.1667, 0.4409], ["N", 0.5, 0.5, 0.4409], ["N", 0.6667, 0.8333, 0.4409], ["N", 0.5, 0.0, 0.4409], ["N", 0.6667, 0.3333, 0.4409], ["N", 0.8333, 0.6667, 0.4409], ["N", 0.8333, 0.1667, 0.4409], ["Ga", 0.0, 0.5, 0.3969], ["Ga", 0.1667, 0.8333, 0.3969], ["Ga", 0.0, 0.0, 0.3969], ["Ga", 0.1667, 0.3333, 0.3969], ["Ga", 0.3333, 0.6667, 0.3969], ["Ga", 0.3333, 0.1667, 0.3969], ["Ga", 0.5, 0.5, 0.3969], ["Ga", 0.6667, 0.8333, 0.3969], ["Ga", 0.5, 0.0, 0.3969], ["Ga", 0.6667, 0.3333, 0.3969], ["Ga", 0.8333, 0.6667, 0.3969], ["Ga", 0.8333, 0.1667, 0.3969], ["N", 0.1667, 0.6667, 0.3825], ["N", 0.3333, 1.0, 0.3825], ["N", 0.1667, 0.1667, 0.3825], ["N", 0.3333, 0.5, 0.3825], ["N", 0.5, 0.8333, 0.3825], ["N", 0.5, 0.3333, 0.3825], ["N", 0.6667, 0.6667, 0.3825], ["N", 0.8333, 1.0, 0.3825], ["N", 0.6667, 0.1667, 0.3825], ["N", 0.8333, 0.5, 0.3825], ["N", 0.0, 0.8333, 0.3825], ["N", 1.0, 0.3333, 0.3825], ["H", 0.3333, 1.0, 0.3596], ["H", 0.1667, 0.1667, 0.3596], ["H", 0.3333, 0.5, 0.3596], ["H", 0.5, 0.8333, 0.3596], ["H", 0.6667, 0.6667, 0.3596], ["H", 0.6667, 0.1667, 0.3596], ["H", 0.8333, 0.5, 0.3596], ["H", 0.0, 0.8333, 0.3596], ["H", 1.0, 0.3333, 0.3596], ["Ga", 0.0049, 0.5031, 0.9992], ["Ga", 0.1729, 0.8359, 0.9988], ["Ga", 0.9987, 0.0031, 0.9995], ["Ga", 0.1672, 0.3351, 0.9994], ["Ga", 0.334, 0.6654, 0.9998], ["Ga", 0.3274, 0.1682, 0.0015], ["Ga", 0.5009, 0.5009, 0.9992], ["Ga", 0.6667, 0.8281, 0.0005], ["Ga", 0.513, 0.9974, 0.0007], ["Ga", 0.6663, 0.332, 0.0014], ["Ga", 0.8322, 0.6648, 0.9988], ["Ga", 0.8385, 0.1772, 0.0013], ["N", 0.1703, 0.6704, 0.0144], ["N", 0.3404, 0.0031, 0.0129], ["N", 0.1622, 0.1673, 0.015], ["N", 0.3347, 0.4993, 0.0141], ["N", 0.5008, 0.8275, 0.0148], ["N", 0.4978, 0.334, 0.0143], ["N", 0.6682, 0.6635, 0.0146], ["N", 0.8318, 0.0007, 0.0139], ["N", 0.6693, 0.169, 0.0162], ["N", 0.8355, 0.5011, 0.0137], ["N", 0.0015, 0.8345, 0.0122], ["N", 0.0077, 0.3412, 0.0152], ["Ga", 0.1671, 0.667, 0.0581], ["Ga", 0.3346, 0.0002, 0.0577], ["Ga", 0.1657, 0.167, 0.0586], ["Ga", 0.3335, 0.4998, 0.058], ["Ga", 0.4999, 0.8322, 0.0585], ["Ga", 0.4999, 0.3341, 0.0583], ["Ga", 0.6669, 0.6659, 0.0583], ["Ga", 0.8331, 0.0001, 0.058], ["Ga", 0.667, 0.1669, 0.0591], ["Ga", 0.8341, 0.5004, 0.0579], ["Ga", 0.0003, 0.8334, 0.0574], ["Ga", 0.0016, 0.3349, 0.0585], ["N", 0.0, 0.5, 0.0727], ["N", 0.1667, 0.8333, 0.0727], ["N", 0.0, 0.0, 0.0727], ["N", 0.1667, 0.3333, 0.0727], ["N", 0.3333, 0.6667, 0.0727], ["N", 0.3333, 0.1667, 0.0727], ["N", 0.5, 0.5, 0.0727], ["N", 0.6667, 0.8333, 0.0727], ["N", 0.5, 0.0, 0.0727], ["N", 0.6667, 0.3333, 0.0727], ["N", 0.8333, 0.6667, 0.0727], ["N", 0.8333, 0.1667, 0.0727], ["Ga", 0.0, 0.5, 0.1167], ["Ga", 0.1667, 0.8333, 0.1167], ["Ga", 0.0, 0.0, 0.1167], ["Ga", 0.1667, 0.3333, 0.1167], ["Ga", 0.3333, 0.6667, 0.1167], ["Ga", 0.3333, 0.1667, 0.1167], ["Ga", 0.5, 0.5, 0.1167], ["Ga", 0.6667, 0.8333, 0.1167], ["Ga", 0.5, 0.0, 0.1167], ["Ga", 0.6667, 0.3333, 0.1167], ["Ga", 0.8333, 0.6667, 0.1167], ["Ga", 0.8333, 0.1667, 0.1167], ["N", 0.1667, 0.6667, 0.1311], ["N", 0.3333, 1.0, 0.1311], ["N", 0.1667, 0.1667, 0.1311], ["N", 0.3333, 0.5, 0.1311], ["N", 0.5, 0.8333, 0.1311], ["N", 0.5, 0.3333, 0.1311], ["N", 0.6667, 0.6667, 0.1311], ["N", 0.8333, 1.0, 0.1311], ["N", 0.6667, 0.1667, 0.1311], ["N", 0.8333, 0.5, 0.1311], ["N", 0.0, 0.8333, 0.1311], ["N", 1.0, 0.3333, 0.1311], ["Ga", 0.1667, 0.6667, 0.175], ["Ga", 0.3333, 1.0, 0.175], ["Ga", 0.1667, 0.1667, 0.175], ["Ga", 0.3333, 0.5, 0.175], ["Ga", 0.5, 0.8333, 0.175], ["Ga", 0.5, 0.3333, 0.175], ["Ga", 0.6667, 0.6667, 0.175], ["Ga", 0.8333, 1.0, 0.175], ["Ga", 0.6667, 0.1667, 0.175], ["Ga", 0.8333, 0.5, 0.175], ["Ga", 0.0, 0.8333, 0.175], ["Ga", 1.0, 0.3333, 0.175], ["N", 0.0, 0.5, 0.1894], ["N", 0.1667, 0.8333, 0.1894], ["N", 0.0, 0.0, 0.1894], ["N", 0.1667, 0.3333, 0.1894], ["N", 0.3333, 0.6667, 0.1894], ["N", 0.3333, 0.1667, 0.1894], ["N", 0.5, 0.5, 0.1894], ["N", 0.6667, 0.8333, 0.1894], ["N", 0.5, 0.0, 0.1894], ["N", 0.6667, 0.3333, 0.1894], ["N", 0.8333, 0.6667, 0.1894], ["N", 0.8333, 0.1667, 0.1894], ["Ga", 0.0, 0.5, 0.2334], ["Ga", 0.1667, 0.8333, 0.2334], ["Ga", 0.0, 0.0, 0.2334], ["Ga", 0.1667, 0.3333, 0.2334], ["Ga", 0.3333, 0.6667, 0.2334], ["Ga", 0.3333, 0.1667, 0.2334], ["Ga", 0.5, 0.5, 0.2334], ["Ga", 0.6667, 0.8333, 0.2334], ["Ga", 0.5, 0.0, 0.2334], ["Ga", 0.6667, 0.3333, 0.2334], ["Ga", 0.8333, 0.6667, 0.2334], ["Ga", 0.8333, 0.1667, 0.2334], ["N", 0.1667, 0.6667, 0.2477], ["N", 0.3333, 1.0, 0.2477], ["N", 0.1667, 0.1667, 0.2477], ["N", 0.3333, 0.5, 0.2477], ["N", 0.5, 0.8333, 0.2477], ["N", 0.5, 0.3333, 0.2477], ["N", 0.6667, 0.6667, 0.2477], ["N", 0.8333, 1.0, 0.2477], ["N", 0.6667, 0.1667, 0.2477], ["N", 0.8333, 0.5, 0.2477], ["N", 0.0, 0.8333, 0.2477], ["N", 1.0, 0.3333, 0.2477], ["H", 0.3333, 1.0, 0.2707], ["H", 0.1667, 0.1667, 0.2707], ["H", 0.3333, 0.5, 0.2707], ["H", 0.5, 0.8333, 0.2707], ["H", 0.6667, 0.6667, 0.2707], ["H", 0.6667, 0.1667, 0.2707], ["H", 0.8333, 0.5, 0.2707], ["H", 0.0, 0.8333, 0.2707], ["H", 1.0, 0.3333, 0.2707], ["O", 0.0018, 0.0171, 0.957], ["O", 0.8854, 0.179, 0.7295], ["O", 0.6814, 0.8163, 0.9592], ["O", 0.6593, 0.8242, 0.8496], ["O", 0.9992, 0.0082, 0.845], ["O", 0.549, 0.7647, 0.7801], ["O", 0.3153, 0.6437, 0.9581], ["Sm", 0.6351, 0.4738, 0.7707], ["Hf", 0.5036, 0.3567, 0.875], ["O", 0.653, 0.3368, 0.6748], ["Sm", 0.1796, 0.1904, 0.8284], ["Sm", 0.9778, 0.5708, 0.7636], ["Hf", 0.834, 0.3599, 0.8205], ["O", 0.8164, 0.6572, 0.9556], ["O", 0.3793, 0.6685, 0.8386], ["O", 0.3396, 0.7349, 0.7308], ["O", 0.8991, 0.8981, 0.7274], ["O", 0.4861, 0.4792, 0.6725], ["O", 0.4694, 0.3174, 0.7226], ["O", 0.4844, 0.9809, 0.8523], ["O", 0.8105, 0.4953, 0.7975], ["Hf", 0.2995, 0.3224, 0.6938], ["O", 0.3235, 0.8114, 0.8979], ["Sm", 0.4855, 0.1117, 0.8108], ["O", 0.5019, 0.5268, 0.9572], ["O", 0.1917, 0.3364, 0.957], ["O", 0.8102, 0.0092, 0.7795], ["Sm", 0.4751, 0.1322, 0.9448], ["Hf", 0.6601, 0.5228, 0.6994], ["O", 0.1744, 0.1599, 0.7224], ["Hf", 0.1509, 0.6469, 0.6979], ["O", 0.5303, 0.4954, 0.8459], ["O", 0.0418, 0.479, 0.7273], ["O", 0.6477, 0.2913, 0.8475], ["O", 0.8608, 0.2068, 0.9616], ["O", 0.9971, 0.5065, 0.6708], ["O", 0.3301, 0.3334, 0.9039], ["Hf", 0.163, 0.1697, 0.9301], ["Sm", 0.302, 0.9843, 0.8764], ["Hf", 0.413, 0.5994, 0.7547], ["Hf", 0.665, 0.1525, 0.8762], ["O", 0.1501, 0.8084, 0.6731], ["O", 0.9885, 0.0011, 0.6715], ["O", 0.7032, 0.1963, 0.7945], ["O", 0.6571, 0.9783, 0.8954], ["O", 0.1629, 0.3689, 0.8414], ["O", 0.9842, 0.138, 0.9026], ["O", 0.1803, 0.2139, 0.781], ["Sm", 0.498, 0.8404, 0.6935], ["O", 0.3237, 0.0235, 0.7273], ["O", 0.3542, 0.1713, 0.848], ["Hf", 0.6932, 0.0777, 0.7594], ["O", 0.6482, 0.3236, 0.9603], ["O", 0.4643, 0.5027, 0.7867], ["O", 0.1054, 0.7563, 0.7323], ["Hf", 0.335, 0.5014, 0.9309], ["O", 0.1718, 0.0157, 0.9071], ["Hf", 0.3086, 0.1704, 0.7579], ["Sm", 0.7825, 0.0241, 0.9386], ["O", 0.4873, 0.0105, 0.6716], ["O", 0.3296, 0.1647, 0.6714], ["O", 0.0106, 0.6642, 0.9091], ["O", 0.8173, 0.839, 0.9047], ["Sm", 0.0196, 0.3428, 0.8807], ["O", 0.1839, 0.5129, 0.9074], ["O", 0.8307, 0.1642, 0.8525], ["Sm", 0.0002, 0.8353, 0.9304], ["O", 0.4868, 0.9725, 0.7728], ["O", 0.6399, 0.172, 0.7248], ["O", 0.8117, 0.3006, 0.9015], ["O", 0.6099, 0.6233, 0.7333], ["O", 0.161, 0.3284, 0.669], ["Hf", 0.6609, 0.6669, 0.9285], ["O", 0.9881, 0.3956, 0.7899], ["O", 0.3135, 0.6699, 0.6713], ["O", 0.4946, 0.1616, 0.8973], ["Hf", 0.5648, 0.658, 0.8186], ["O", 0.1722, 0.7054, 0.7917], ["Sm", 0.0979, 0.9357, 0.7046], ["Hf", 0.4793, 0.8013, 0.874], ["O", 0.802, 0.6519, 0.6726], ["O", 0.6483, 0.4924, 0.9052], ["Hf", 0.7493, 0.8297, 0.7606], ["O", 0.2905, 0.4419, 0.7263], ["Hf", 0.8431, 0.9789, 0.8686], ["Sm", 0.8446, 0.3322, 0.7017], ["O", 0.1781, 0.8317, 0.9568], ["O", 0.3038, 0.16, 0.9599], ["Hf", 0.2853, 0.8566, 0.7615], ["O", 0.4953, 0.6629, 0.9049], ["O", 0.2424, 0.5142, 0.7793], ["O", 0.5501, 0.0023, 0.9602], ["O", 0.831, 0.1634, 0.6712], ["Hf", 0.844, 0.0144, 0.6978], ["Sm", 0.0891, 0.3174, 0.7537], ["Hf", 0.1745, 0.6731, 0.9308], ["O", 0.0133, 0.5279, 0.9583], ["Hf", 0.4868, 0.1605, 0.699], ["O", 0.2639, 0.0053, 0.7856], ["Hf", 0.1791, 0.5397, 0.8193], ["Sm", 0.8216, 0.4643, 0.931], ["O", 0.7799, 0.4916, 0.7308], ["O", 0.7389, 0.6994, 0.7936], ["O", 0.6834, 0.8644, 0.6711], ["O", 0.481, 0.2653, 0.7825], ["O", 0.6643, 0.9171, 0.7278], ["O", 0.0052, 0.4858, 0.8462]]}, "structure_after_r2scan": {"lattice_angstrom": [[9.567, 5.524, 0.0], [-9.567, 5.524, 0.0], [0.0, 0.0, 44.517]], "sites_fractional": [["Ga", 0.9984, 0.499, 0.6289], ["Ga", 0.1646, 0.8267, 0.6307], ["Ga", 0.9987, 0.9995, 0.6295], ["Ga", 0.1619, 0.331, 0.6291], ["Ga", 0.329, 0.6621, 0.6296], ["Ga", 0.3292, 0.1625, 0.6294], ["Ga", 0.4978, 0.4978, 0.6306], ["Ga", 0.6703, 0.8345, 0.6298], ["Ga", 0.4969, 0.0019, 0.6281], ["Ga", 0.6641, 0.3335, 0.6311], ["Ga", 0.8311, 0.6654, 0.6321], ["Ga", 0.8318, 0.1628, 0.6295], ["N", 0.1654, 0.6638, 0.6148], ["N", 0.3273, 0.9958, 0.6153], ["N", 0.165, 0.1648, 0.6152], ["N", 0.3328, 0.4986, 0.6157], ["N", 0.4992, 0.8327, 0.6168], ["N", 0.4978, 0.3308, 0.616], ["N", 0.6644, 0.6648, 0.6164], ["N", 0.8334, 0.9989, 0.6146], ["N", 0.6663, 0.1686, 0.6159], ["N", 0.83, 0.4989, 0.6164], ["N", 0.9984, 0.8302, 0.6168], ["N", 0.9963, 0.3313, 0.6152], ["Ga", 0.1666, 0.6666, 0.5716], ["Ga", 0.3318, 0.9992, 0.5717], ["Ga", 0.1664, 0.1663, 0.5717], ["Ga", 0.3336, 0.4999, 0.572], ["Ga", 0.5, 0.833, 0.5723], ["Ga", 0.5, 0.3331, 0.5722], ["Ga", 0.6666, 0.6663, 0.5724], ["Ga", 0.8336, 0.0, 0.5714], ["Ga", 0.6673, 0.1678, 0.572], ["Ga", 0.8326, 0.5, 0.5724], ["Ga", 0.9996, 0.8325, 0.5726], ["Ga", 0.9996, 0.3331, 0.5717], ["N", 0.0, 0.5, 0.5575], ["N", 0.1667, 0.8333, 0.5575], ["N", 0.0, 0.0, 0.5575], ["N", 0.1667, 0.3333, 0.5575], ["N", 0.3333, 0.6667, 0.5575], ["N", 0.3333, 0.1667, 0.5575], ["N", 0.5, 0.5, 0.5575], ["N", 0.6667, 0.8333, 0.5575], ["N", 0.5, 0.0, 0.5575], ["N", 0.6667, 0.3333, 0.5575], ["N", 0.8333, 0.6667, 0.5575], ["N", 0.8333, 0.1667, 0.5575], ["Ga", 0.0, 0.5, 0.5136], ["Ga", 0.1667, 0.8333, 0.5136], ["Ga", 0.0, 0.0, 0.5136], ["Ga", 0.1667, 0.3333, 0.5136], ["Ga", 0.3333, 0.6667, 0.5136], ["Ga", 0.3333, 0.1667, 0.5136], ["Ga", 0.5, 0.5, 0.5136], ["Ga", 0.6667, 0.8333, 0.5136], ["Ga", 0.5, 0.0, 0.5136], ["Ga", 0.6667, 0.3333, 0.5136], ["Ga", 0.8333, 0.6667, 0.5136], ["Ga", 0.8333, 0.1667, 0.5136], ["N", 0.1667, 0.6667, 0.4992], ["N", 0.3333, 1.0, 0.4992], ["N", 0.1667, 0.1667, 0.4992], ["N", 0.3333, 0.5, 0.4992], ["N", 0.5, 0.8333, 0.4992], ["N", 0.5, 0.3333, 0.4992], ["N", 0.6667, 0.6667, 0.4992], ["N", 0.8333, 1.0, 0.4992], ["N", 0.6667, 0.1667, 0.4992], ["N", 0.8333, 0.5, 0.4992], ["N", 0.0, 0.8333, 0.4992], ["N", 1.0, 0.3333, 0.4992], ["Ga", 0.1667, 0.6667, 0.4552], ["Ga", 0.3333, 1.0, 0.4552], ["Ga", 0.1667, 0.1667, 0.4552], ["Ga", 0.3333, 0.5, 0.4552], ["Ga", 0.5, 0.8333, 0.4552], ["Ga", 0.5, 0.3333, 0.4552], ["Ga", 0.6667, 0.6667, 0.4552], ["Ga", 0.8333, 1.0, 0.4552], ["Ga", 0.6667, 0.1667, 0.4552], ["Ga", 0.8333, 0.5, 0.4552], ["Ga", 0.0, 0.8333, 0.4552], ["Ga", 1.0, 0.3333, 0.4552], ["N", 0.0, 0.5, 0.4409], ["N", 0.1667, 0.8333, 0.4409], ["N", 0.0, 0.0, 0.4409], ["N", 0.1667, 0.3333, 0.4409], ["N", 0.3333, 0.6667, 0.4409], ["N", 0.3333, 0.1667, 0.4409], ["N", 0.5, 0.5, 0.4409], ["N", 0.6667, 0.8333, 0.4409], ["N", 0.5, 0.0, 0.4409], ["N", 0.6667, 0.3333, 0.4409], ["N", 0.8333, 0.6667, 0.4409], ["N", 0.8333, 0.1667, 0.4409], ["Ga", 0.0, 0.5, 0.3969], ["Ga", 0.1667, 0.8333, 0.3969], ["Ga", 0.0, 0.0, 0.3969], ["Ga", 0.1667, 0.3333, 0.3969], ["Ga", 0.3333, 0.6667, 0.3969], ["Ga", 0.3333, 0.1667, 0.3969], ["Ga", 0.5, 0.5, 0.3969], ["Ga", 0.6667, 0.8333, 0.3969], ["Ga", 0.5, 0.0, 0.3969], ["Ga", 0.6667, 0.3333, 0.3969], ["Ga", 0.8333, 0.6667, 0.3969], ["Ga", 0.8333, 0.1667, 0.3969], ["N", 0.1667, 0.6667, 0.3825], ["N", 0.3333, 1.0, 0.3825], ["N", 0.1667, 0.1667, 0.3825], ["N", 0.3333, 0.5, 0.3825], ["N", 0.5, 0.8333, 0.3825], ["N", 0.5, 0.3333, 0.3825], ["N", 0.6667, 0.6667, 0.3825], ["N", 0.8333, 1.0, 0.3825], ["N", 0.6667, 0.1667, 0.3825], ["N", 0.8333, 0.5, 0.3825], ["N", 0.0, 0.8333, 0.3825], ["N", 1.0, 0.3333, 0.3825], ["H", 0.3333, 1.0, 0.3596], ["H", 0.1667, 0.1667, 0.3596], ["H", 0.3333, 0.5, 0.3596], ["H", 0.5, 0.8333, 0.3596], ["H", 0.6667, 0.6667, 0.3596], ["H", 0.6667, 0.1667, 0.3596], ["H", 0.8333, 0.5, 0.3596], ["H", 0.0, 0.8333, 0.3596], ["H", 1.0, 0.3333, 0.3596], ["Ga", 0.0043, 0.5053, 0.9977], ["Ga", 0.1759, 0.8373, 0.9999], ["Ga", 0.0, 0.0055, 0.0], ["Ga", 0.1691, 0.3353, 0.9997], ["Ga", 0.3341, 0.6661, 0.0006], ["Ga", 0.3317, 0.1706, 0.0018], ["Ga", 0.5014, 0.5024, 0.0001], ["Ga", 0.667, 0.8285, 0.0003], ["Ga", 0.5167, 0.9987, 0.0012], ["Ga", 0.6538, 0.3218, 0.0019], ["Ga", 0.8296, 0.661, 0.9989], ["Ga", 0.8378, 0.1843, 0.0015], ["N", 0.1687, 0.6694, 0.0145], ["N", 0.3434, 0.0046, 0.0134], ["N", 0.164, 0.1681, 0.0154], ["N", 0.3347, 0.5001, 0.0145], ["N", 0.5015, 0.8267, 0.0154], ["N", 0.4958, 0.3365, 0.0157], ["N", 0.6693, 0.6647, 0.0151], ["N", 0.8324, 0.0055, 0.0132], ["N", 0.6686, 0.1677, 0.0175], ["N", 0.8306, 0.4949, 0.0127], ["N", 0.0012, 0.8339, 0.0117], ["N", 0.0102, 0.3449, 0.0147], ["Ga", 0.1666, 0.6664, 0.0581], ["Ga", 0.3353, 0.0007, 0.0578], ["Ga", 0.1661, 0.1673, 0.0587], ["Ga", 0.3335, 0.4998, 0.0581], ["Ga", 0.5, 0.8321, 0.0587], ["Ga", 0.4995, 0.3343, 0.0589], ["Ga", 0.6669, 0.6661, 0.0584], ["Ga", 0.8328, 0.001, 0.0577], ["Ga", 0.6668, 0.1667, 0.0598], ["Ga", 0.8334, 0.4991, 0.0573], ["Ga", 0.9999, 0.8331, 0.0573], ["Ga", 0.0021, 0.3357, 0.0582], ["N", 0.0, 0.5, 0.0727], ["N", 0.1667, 0.8333, 0.0727], ["N", 0.0, 0.0, 0.0727], ["N", 0.1667, 0.3333, 0.0727], ["N", 0.3333, 0.6667, 0.0727], ["N", 0.3333, 0.1667, 0.0727], ["N", 0.5, 0.5, 0.0727], ["N", 0.6667, 0.8333, 0.0727], ["N", 0.5, 0.0, 0.0727], ["N", 0.6667, 0.3333, 0.0727], ["N", 0.8333, 0.6667, 0.0727], ["N", 0.8333, 0.1667, 0.0727], ["Ga", 0.0, 0.5, 0.1167], ["Ga", 0.1667, 0.8333, 0.1167], ["Ga", 0.0, 0.0, 0.1167], ["Ga", 0.1667, 0.3333, 0.1167], ["Ga", 0.3333, 0.6667, 0.1167], ["Ga", 0.3333, 0.1667, 0.1167], ["Ga", 0.5, 0.5, 0.1167], ["Ga", 0.6667, 0.8333, 0.1167], ["Ga", 0.5, 0.0, 0.1167], ["Ga", 0.6667, 0.3333, 0.1167], ["Ga", 0.8333, 0.6667, 0.1167], ["Ga", 0.8333, 0.1667, 0.1167], ["N", 0.1667, 0.6667, 0.1311], ["N", 0.3333, 1.0, 0.1311], ["N", 0.1667, 0.1667, 0.1311], ["N", 0.3333, 0.5, 0.1311], ["N", 0.5, 0.8333, 0.1311], ["N", 0.5, 0.3333, 0.1311], ["N", 0.6667, 0.6667, 0.1311], ["N", 0.8333, 1.0, 0.1311], ["N", 0.6667, 0.1667, 0.1311], ["N", 0.8333, 0.5, 0.1311], ["N", 0.0, 0.8333, 0.1311], ["N", 1.0, 0.3333, 0.1311], ["Ga", 0.1667, 0.6667, 0.175], ["Ga", 0.3333, 1.0, 0.175], ["Ga", 0.1667, 0.1667, 0.175], ["Ga", 0.3333, 0.5, 0.175], ["Ga", 0.5, 0.8333, 0.175], ["Ga", 0.5, 0.3333, 0.175], ["Ga", 0.6667, 0.6667, 0.175], ["Ga", 0.8333, 1.0, 0.175], ["Ga", 0.6667, 0.1667, 0.175], ["Ga", 0.8333, 0.5, 0.175], ["Ga", 0.0, 0.8333, 0.175], ["Ga", 1.0, 0.3333, 0.175], ["N", 0.0, 0.5, 0.1894], ["N", 0.1667, 0.8333, 0.1894], ["N", 0.0, 0.0, 0.1894], ["N", 0.1667, 0.3333, 0.1894], ["N", 0.3333, 0.6667, 0.1894], ["N", 0.3333, 0.1667, 0.1894], ["N", 0.5, 0.5, 0.1894], ["N", 0.6667, 0.8333, 0.1894], ["N", 0.5, 0.0, 0.1894], ["N", 0.6667, 0.3333, 0.1894], ["N", 0.8333, 0.6667, 0.1894], ["N", 0.8333, 0.1667, 0.1894], ["Ga", 0.0, 0.5, 0.2334], ["Ga", 0.1667, 0.8333, 0.2334], ["Ga", 0.0, 0.0, 0.2334], ["Ga", 0.1667, 0.3333, 0.2334], ["Ga", 0.3333, 0.6667, 0.2334], ["Ga", 0.3333, 0.1667, 0.2334], ["Ga", 0.5, 0.5, 0.2334], ["Ga", 0.6667, 0.8333, 0.2334], ["Ga", 0.5, 0.0, 0.2334], ["Ga", 0.6667, 0.3333, 0.2334], ["Ga", 0.8333, 0.6667, 0.2334], ["Ga", 0.8333, 0.1667, 0.2334], ["N", 0.1667, 0.6667, 0.2477], ["N", 0.3333, 1.0, 0.2477], ["N", 0.1667, 0.1667, 0.2477], ["N", 0.3333, 0.5, 0.2477], ["N", 0.5, 0.8333, 0.2477], ["N", 0.5, 0.3333, 0.2477], ["N", 0.6667, 0.6667, 0.2477], ["N", 0.8333, 1.0, 0.2477], ["N", 0.6667, 0.1667, 0.2477], ["N", 0.8333, 0.5, 0.2477], ["N", 0.0, 0.8333, 0.2477], ["N", 1.0, 0.3333, 0.2477], ["H", 0.3333, 1.0, 0.2707], ["H", 0.1667, 0.1667, 0.2707], ["H", 0.3333, 0.5, 0.2707], ["H", 0.5, 0.8333, 0.2707], ["H", 0.6667, 0.6667, 0.2707], ["H", 0.6667, 0.1667, 0.2707], ["H", 0.8333, 0.5, 0.2707], ["H", 0.0, 0.8333, 0.2707], ["H", 1.0, 0.3333, 0.2707], ["O", 0.0044, 0.0258, 0.9579], ["O", 0.8848, 0.1671, 0.7289], ["O", 0.6916, 0.8158, 0.9598], ["O", 0.6635, 0.819, 0.8508], ["O", 0.0122, 0.9869, 0.8496], ["O", 0.5603, 0.7622, 0.7815], ["O", 0.3159, 0.6451, 0.9592], ["Sm", 0.6412, 0.4648, 0.7721], ["Hf", 0.4961, 0.3457, 0.8786], ["O", 0.6549, 0.3342, 0.6744], ["Sm", 0.1877, 0.1795, 0.8293], ["Sm", 0.9869, 0.5657, 0.7644], ["Hf", 0.8441, 0.3489, 0.8209], ["O", 0.8125, 0.6441, 0.9561], ["O", 0.3851, 0.6652, 0.8401], ["O", 0.3448, 0.7285, 0.7317], ["O", 0.9046, 0.8918, 0.7278], ["O", 0.4928, 0.4761, 0.6725], ["O", 0.4761, 0.3134, 0.7228], ["O", 0.4796, 0.9697, 0.8549], ["O", 0.8212, 0.4891, 0.7999], ["Hf", 0.3064, 0.3217, 0.694], ["O", 0.3491, 0.8336, 0.9035], ["Sm", 0.4915, 0.1023, 0.8124], ["O", 0.502, 0.5266, 0.9584], ["O", 0.1902, 0.3369, 0.9572], ["O", 0.8204, 0.0065, 0.7799], ["Sm", 0.4226, 0.0635, 0.9408], ["Hf", 0.6665, 0.5215, 0.6999], ["O", 0.1811, 0.1598, 0.7226], ["Hf", 0.1577, 0.6397, 0.6975], ["O", 0.5347, 0.4851, 0.8476], ["O", 0.0507, 0.4728, 0.7265], ["O", 0.6589, 0.2765, 0.8458], ["O", 0.8474, 0.2315, 0.9622], ["O", 0.0041, 0.504, 0.6701], ["O", 0.3285, 0.3363, 0.9045], ["Hf", 0.1705, 0.1709, 0.9309], ["Sm", 0.2427, 0.9231, 0.8723], ["Hf", 0.4233, 0.6002, 0.7552], ["Hf", 0.6666, 0.1482, 0.8769], ["O", 0.1604, 0.8017, 0.6721], ["O", 0.9895, 0.9967, 0.6708], ["O", 0.7129, 0.199, 0.7914], ["O", 0.6649, 0.9747, 0.8957], ["O", 0.1765, 0.3662, 0.841], ["O", 0.9915, 0.1284, 0.9033], ["O", 0.1858, 0.2024, 0.7812], ["Sm", 0.5028, 0.8509, 0.6942], ["O", 0.3322, 0.0182, 0.7272], ["O", 0.3562, 0.1558, 0.8524], ["Hf", 0.6978, 0.0676, 0.7592], ["O", 0.6015, 0.2778, 0.9628], ["O", 0.4675, 0.4998, 0.7881], ["O", 0.1148, 0.7509, 0.7319], ["Hf", 0.3384, 0.5059, 0.9324], ["O", 0.2009, 0.023, 0.9101], ["Hf", 0.3128, 0.1613, 0.7579], ["Sm", 0.7852, 0.033, 0.9401], ["O", 0.4875, 0.0163, 0.6692], ["O", 0.3281, 0.1589, 0.6715], ["O", 0.0686, 0.7249, 0.9016], ["O", 0.8185, 0.8312, 0.9052], ["Sm", 0.0335, 0.3404, 0.8814], ["O", 0.1951, 0.5258, 0.9075], ["O", 0.8388, 0.1542, 0.8525], ["Sm", 0.9997, 0.8335, 0.9331], ["O", 0.4925, 0.9628, 0.773], ["O", 0.6331, 0.145, 0.7227], ["O", 0.8239, 0.2907, 0.9015], ["O", 0.6198, 0.6193, 0.7345], ["O", 0.166, 0.3273, 0.6696], ["Hf", 0.6631, 0.662, 0.9286], ["O", 0.9995, 0.3885, 0.7907], ["O", 0.3208, 0.6648, 0.6714], ["O", 0.5335, 0.192, 0.9005], ["Hf", 0.5699, 0.6493, 0.8203], ["O", 0.1843, 0.7066, 0.7936], ["Sm", 0.1044, 0.9303, 0.7037], ["Hf", 0.4887, 0.8022, 0.8752], ["O", 0.8092, 0.651, 0.6731], ["O", 0.6478, 0.4876, 0.907], ["Hf", 0.7582, 0.8239, 0.7621], ["O", 0.3054, 0.4423, 0.7265], ["Hf", 0.8498, 0.9735, 0.8692], ["Sm", 0.8478, 0.3251, 0.7011], ["O", 0.1977, 0.8426, 0.9582], ["O", 0.3014, 0.159, 0.9612], ["Hf", 0.2918, 0.8511, 0.7616], ["O", 0.4981, 0.6615, 0.9064], ["O", 0.2508, 0.5156, 0.7787], ["O", 0.5575, 0.9919, 0.9615], ["O", 0.8294, 0.1493, 0.6706], ["Hf", 0.8455, 0.0032, 0.698], ["Sm", 0.0955, 0.3068, 0.7534], ["Hf", 0.1826, 0.6801, 0.9302], ["O", 0.011, 0.5447, 0.9566], ["Hf", 0.49, 0.1591, 0.6984], ["O", 0.2639, 0.9949, 0.7856], ["Hf", 0.1899, 0.5351, 0.8194], ["Sm", 0.7843, 0.411, 0.9361], ["O", 0.7843, 0.4822, 0.7301], ["O", 0.7464, 0.6942, 0.7957], ["O", 0.6845, 0.8553, 0.6712], ["O", 0.4747, 0.2572, 0.7844], ["O", 0.6701, 0.904, 0.7289], ["O", 0.0168, 0.4839, 0.846]]}, "definitions": "The barrier for holes is the channel's valence edge less the insulator's, and that for electrons is the insulator's conduction edge less the channel's. By our own rule, the glass's valence edge passes over one filled level for every 20 anions, which in oxides usually puts it 0.2 to 0.7 eV under the highest, and with nitrogen can put it further. Its conduction edge passes over up to as many empty levels that are spread over fewer than ten atoms.", "notes_on_the_results": {"known_limit": "Against 12 measured cases on GaN and SiC, ten of this method's conduction edges were within about 0.8 eV, as often high as low. MgO's was about 3 eV too low, and that of an oxide of Al and Ti 1.5 eV too high. So a change in the barrier for electrons between insulators was no better than predicting none. Where our DFT code holds a lanthanide's 4f shell in the core, it uses pslibrary's PAW files with an added f projector. That projector was set by agreement with VASP, so a repeat in VASP isn't wholly independent. "}, "run_times": ["r²SCAN and HSE06 on the channel's crystal in our DFT code (4 atoms): 11 s on 16 vCPUs (Intel Xeon).", "melt, quench and vibrations of the glass with PET-MAD, 6 runs (98 atoms): 1,818 to 1,900 s each on 4 vCPUs (AMD EPYC).", "r²SCAN relaxation of the glass in our DFT code, 6 runs (98 atoms): 141 to 737 s each on 16 vCPUs (AMD EPYC, Intel Xeon).", "levels of the glass in our DFT code, once with HSE06 and twice with dielectric-dependent PBE0, 6 runs (98 atoms): 332 to 904 s each on 16 vCPUs (AMD EPYC, Intel Xeon).", "melt and quench of the insulator on the channel with PET-MAD, 10 runs (275 atoms): 1,096 to 1,987 s each on 16 vCPUs (AMD EPYC).", "r²SCAN relaxation of the stack in our DFT code, 10 runs (365 atoms): 482 to 987 s each on 16 vCPUs (AMD EPYC, Intel Xeon)."]}